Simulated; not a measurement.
{"material": "amorphous SiO₂/largely crystalline HfO₂ with an oxide layer of 50% Sc and 50% Y", "family": "dipole layers between amorphous silica and largely crystalline hafnia", "design": {"dopant": "Y", "codopant": "Sc", "share": 50}, "added_cations_1e14_per_cm2": {"Sc": 3.63, "Y": 3.63}, "method": "Learned potentials made this structure. NEP89 quenched the two films, and PET-MAD relaxed them, and then, with every mass set to 25 u, melted the middle of the stack at 5000 K, held it at 3200 K for 4.5 ps, cooled it to 1400 K in 9 ps and then to 100 K, and relaxed it. r²SCAN at 500 eV (PAW, Γ point, dipole correction) then relaxed it for up to 12 steps, towards 0.12 eV/Å. Atoms tagged 0 stayed where the potentials put them, and those tagged 2 moved as one body. The undoped stacks' and crystalline oxides' values were calculated beforehand in the DFT code, with the same PAW files. A threshold shift is the vacuum step of a blank, which is the same stack with a layer of HfO₂, less this stack's.", "check_against_measurements": "This method missed its check: for six elements, differences between mean shifts were 0.32 V off, where 0.25 was allowed and predicting no change gives 0.44. That supports a large change's direction, and not its size. The other quantities are unchecked. Measured with Sc alone, in other stacks: −0.05 V for a whole film of its oxide, with fixed charge taken out (Adachi et al., ECS Transactions 11(4), 157, 2007). Measured with Y alone, in other stacks: −0.14 V for 0.1 nm of its oxide, and −0.22 V for 0.7 nm (Zheng et al., IEEE Transactions on Electron Devices, 2022).", "limits": "There is no silicon channel, gate metal or fixed charge, and the layer was put at the interface by hand. The potentials have no explicit long-range electrostatics. PET-MAD's energies favour large dipoles more than r²SCAN's do, so it probably exaggerates differences between layers. The slab's free faces can set its gap. The melt's height is fixed by an assumed volume for each oxide, which the added thickness mostly repeats.", "note": "This is one small glass. Its step scatters from glass to glass by 0.6 to 1.2 V, depending on the layer, so only the mean of many is a prediction. A state's shares are as the DFT code divides it among the atoms, and another division would give other shares.", "zero_of_the_shifts": "The blank only adds HfO₂ to HfO₂, which should shift nothing, yet its vacuum step lies 0.26 ± 0.05 V from that of the stack with no layer, for an unknown cause. So the zero of these shifts is unsure by about that much, and those from the blank were mostly more negative than the measured ones.", "threshold_shift_of_all_cells_V": {"mean": -0.287, "standard_error": 0.081, "cells": 128, "mean_from_the_stack_with_no_layer": -0.023}, "r2SCAN": {"vacuum_step_hafnia_less_silica_eV": -1.762, "slab_gap_eV": 3.807, "highest_filled_state_shares": {"O": 0.95, "Si": 0.02, "Hf": 0.0, "Y": 0.03, "Sc": 0.0}, "lowest_empty_state_shares": {"O": 0.24, "Si": 0.03, "Hf": 0.0, "Y": 0.06, "Sc": 0.67}, "threshold_shift_V": 0.203, "largest_force_left_eV_per_angstrom": 0.137, "dopants": {"Sc": {"effective_coordination_number": 4.97, "oxygen_bond_angstrom": 2.092, "share_of_its_oxygens_on_Si": 0.65, "share_of_its_oxygens_on_Hf": 0.4}, "Y": {"effective_coordination_number": 5.05, "oxygen_bond_angstrom": 2.229, "share_of_its_oxygens_on_Si": 0.7, "share_of_its_oxygens_on_Hf": 0.4}}, "Si_O_Si_bridges": 38, "oxygens_on_one_Si": 20, "O_O_bonds": 0}, "structure_from_the_learned_potentials": {"cell_angstrom": [10.5, 10.5, 29.0], "elements": "O O Si O O O O Si Si O O Si O O O Si O O Si Si Si O O Si O O O Si O O Si Si O O O O O Si Si O O O Si Si O O Si O O Si O O O O O O O O O Si O Si Si O O O O Si Si O O Si O Hf O Hf O Hf Hf O O Hf Hf O O O O Hf O O O O O O O Hf O Hf O Hf O Hf O O Hf O O Hf O O O Hf O Hf O O O O O Hf O O O Hf O O O O Hf Hf O Hf Hf Hf O O O Hf O O O O O Hf Y O O Y O O Y O Sc O O O O Y Sc Sc O O O Sc", "tags": "01110100010100111001001000001100110001001010111011101010000110101111011111221112112122221122211211111212211122222222111112111212122112122221122211111111111111111111", "positions_angstrom": [[2.293, 9.936, 7.264], [7.956, 0.586, 9.879], [5.696, 7.212, 12.301], [2.95, 5.159, 11.055], [10.026, 10.475, 7.469], [1.77, 5.562, 13.153], [7.614, 9.796, 6.16], [3.198, 8.731, 6.669], [0.568, 2.601, 8.737], [4.537, 0.531, 13.394], [9.346, 1.275, 5.372], [5.652, 10.325, 12.457], [1.461, 1.271, 8.745], [9.196, 4.045, 5.503], [6.721, 4.397, 12.584], [6.848, 6.279, 9.735], [9.294, 5.14, 11.82], [6.15, 9.936, 8.316], [1.002, 10.329, 8.163], [7.916, 4.229, 11.542], [3.392, 6.002, 7.546], [3.493, 7.612, 7.822], [8.658, 1.597, 14.84], [0.441, 7.893, 5.869], [5.853, 1.203, 6.354], [0.282, 7.858, 7.511], [1.754, 5.787, 7.612], [6.083, 5.442, 6.811], [8.0, 7.374, 9.9], [5.606, 0.352, 10.904], [0.398, 6.431, 8.321], [9.341, 2.633, 6.293], [7.385, 4.768, 10.11], [3.616, 2.715, 10.602], [2.081, 8.043, 5.597], [0.166, 2.857, 7.195], [4.703, 9.292, 6.188], [3.161, 4.009, 9.838], [6.062, 10.117, 6.699], [10.09, 9.16, 5.288], [6.052, 2.159, 14.897], [6.029, 2.026, 8.815], [4.425, 5.723, 16.67], [9.2, 10.286, 6.064], [0.816, 9.53, 9.579], [1.473, 3.786, 9.524], [0.695, 9.945, 11.183], [9.614, 5.577, 7.725], [10.062, 0.654, 11.374], [7.163, 0.918, 14.721], [9.74, 2.578, 9.618], [6.267, 6.156, 8.254], [4.466, 6.37, 13.036], [4.55, 5.86, 6.344], [2.408, 1.392, 14.976], [10.116, 6.56, 5.357], [7.469, 5.895, 6.038], [5.995, 3.833, 6.815], [8.076, 2.392, 7.272], [6.382, 0.573, 9.495], [7.165, 7.119, 12.948], [9.087, 5.544, 6.149], [8.985, 1.562, 10.644], [3.85, 4.76, 8.515], [2.02, 0.1, 11.78], [5.273, 8.769, 12.403], [5.631, 6.682, 10.758], [3.33, 5.258, 12.699], [6.465, 2.39, 7.297], [8.257, 2.636, 11.609], [0.421, 6.43, 9.925], [9.245, 3.129, 14.895], [6.372, 4.692, 20.01], [8.255, 0.728, 19.581], [4.658, 0.561, 21.703], [8.15, 1.823, 23.282], [9.808, 4.715, 19.992], [1.118, 6.063, 19.46], [1.266, 0.329, 16.225], [6.396, 2.974, 23.71], [2.961, 4.621, 20.008], [6.588, 8.845, 18.188], [9.896, 4.408, 22.179], [9.907, 10.03, 20.168], [4.657, 5.81, 21.697], [9.903, 0.532, 23.656], [1.147, 0.566, 21.698], [4.652, 7.07, 23.279], [8.099, 2.211, 18.1], [1.013, 9.722, 18.14], [9.906, 8.223, 23.709], [8.153, 8.539, 21.895], [4.655, 8.537, 21.89], [6.464, 9.892, 19.981], [2.847, 9.637, 16.353], [4.651, 1.823, 23.282], [4.765, 9.808, 18.042], [4.64, 6.041, 19.626], [7.867, 7.403, 17.431], [2.861, 3.236, 18.441], [6.314, 1.879, 19.832], [1.148, 1.823, 23.28], [1.16, 4.485, 18.146], [1.147, 3.29, 21.889], [1.149, 7.074, 23.275], [2.917, 9.864, 19.93], [1.403, 1.796, 17.777], [9.768, 3.408, 18.323], [6.407, 0.532, 23.653], [4.65, 3.284, 21.887], [2.899, 5.781, 23.641], [9.903, 9.66, 22.182], [8.146, 5.816, 21.698], [2.898, 4.404, 22.176], [8.147, 3.289, 21.891], [1.142, 5.814, 21.695], [10.333, 9.511, 15.866], [2.932, 7.155, 19.717], [6.348, 7.25, 19.528], [9.951, 8.209, 17.304], [1.337, 7.259, 17.733], [2.9, 8.221, 23.707], [10.025, 1.968, 19.697], [4.659, 0.734, 19.571], [8.1, 4.787, 17.968], [6.401, 5.781, 23.655], [9.825, 7.16, 19.288], [6.4, 8.222, 23.712], [2.847, 8.634, 18.19], [6.406, 9.656, 22.184], [8.158, 0.565, 21.7], [1.088, 0.626, 19.619], [8.12, 6.098, 19.552], [6.399, 4.408, 22.181], [8.335, 9.79, 18.138], [9.898, 2.974, 23.709], [2.9, 0.531, 23.649], [8.152, 7.07, 23.283], [2.899, 2.972, 23.707], [3.064, 5.262, 15.989], [9.859, 6.521, 15.976], [1.152, 8.54, 21.885], [9.897, 5.782, 23.651], [2.903, 9.656, 22.182], [4.453, 0.638, 15.779], [3.874, 3.874, 13.35], [0.113, 8.674, 11.965], [2.972, 1.742, 12.612], [2.905, 1.909, 19.885], [4.603, 4.668, 18.008], [0.968, 5.089, 15.306], [7.976, 4.171, 14.975], [6.395, 3.257, 18.463], [4.437, 7.135, 17.544], [7.062, 0.212, 13.221], [10.431, 3.608, 13.918], [5.79, 5.51, 15.809], [8.962, 7.424, 11.734], [7.971, 5.81, 16.146], [0.733, 5.081, 11.293], [10.061, 3.402, 16.318], [6.583, 10.37, 15.836], [4.522, 2.064, 17.824], [5.865, 4.05, 14.212]]}, "structure_after_r2SCAN": {"cell_angstrom": [10.5, 10.5, 29.0], "elements": "O O Si O O O O Si Si O O Si O O O Si O O Si Si Si O O Si O O O Si O O Si Si O O O O O Si Si O O O Si Si O O Si O O Si O O O O O O O O O Si O Si Si O O O O Si Si O O Si O Hf O Hf O Hf Hf O O Hf Hf O O O O Hf O O O O O O O Hf O Hf O Hf O Hf O O Hf O O Hf O O O Hf O Hf O O O O O Hf O O O Hf O O O O Hf Hf O Hf Hf Hf O O O Hf O O O O O Hf Y O O Y O O Y O Sc O O O O Y Sc Sc O O O Sc", "tags": "01110100010100111001001000001100110001001010111011101010000110101111011111221112112122221122211211111212211122222222111112111212122112122221122211111111111111111111", "positions_angstrom": [[2.293, 9.936, 7.264], [7.965, 0.571, 9.875], [5.836, 6.99, 12.333], [2.988, 5.105, 10.962], [10.026, 10.475, 7.469], [1.849, 5.579, 13.011], [7.614, 9.796, 6.16], [3.198, 8.731, 6.669], [0.568, 2.601, 8.737], [4.663, 0.312, 13.188], [9.346, 1.275, 5.372], [5.797, 10.152, 12.275], [1.461, 1.271, 8.745], [9.196, 4.045, 5.503], [6.563, 4.369, 12.156], [7.004, 6.202, 9.656], [9.188, 5.184, 11.752], [6.15, 9.936, 8.316], [1.002, 10.329, 8.163], [7.923, 4.19, 11.345], [3.392, 6.002, 7.546], [3.493, 7.612, 7.822], [8.842, 1.548, 14.376], [0.441, 7.893, 5.869], [5.853, 1.203, 6.354], [0.282, 7.858, 7.511], [1.754, 5.787, 7.612], [6.083, 5.442, 6.811], [8.092, 7.353, 9.873], [5.568, 0.282, 10.798], [0.398, 6.431, 8.321], [9.341, 2.633, 6.293], [7.588, 4.671, 9.836], [3.686, 2.645, 10.37], [2.081, 8.043, 5.597], [0.166, 2.857, 7.195], [4.703, 9.292, 6.188], [3.154, 3.98, 9.762], [6.062, 10.117, 6.699], [10.09, 9.16, 5.288], [6.245, 2.009, 14.549], [6.029, 2.026, 8.815], [4.484, 5.644, 16.086], [9.2, 10.286, 6.064], [0.8, 9.494, 9.544], [1.472, 3.759, 9.518], [0.713, 9.884, 11.14], [9.614, 5.577, 7.725], [10.094, 0.604, 11.358], [7.373, 0.814, 14.391], [9.758, 2.565, 9.645], [6.267, 6.156, 8.254], [4.48, 6.328, 12.976], [4.55, 5.86, 6.344], [2.551, 1.462, 14.452], [10.116, 6.56, 5.357], [7.469, 5.895, 6.038], [5.995, 3.833, 6.815], [8.076, 2.392, 7.272], [6.404, 0.576, 9.448], [7.223, 6.872, 13.226], [9.087, 5.544, 6.149], [9.014, 1.52, 10.644], [3.85, 4.76, 8.515], [2.076, -0.012, 11.677], [5.607, 8.579, 12.236], [5.872, 6.476, 10.806], [3.381, 5.197, 12.566], [6.465, 2.39, 7.297], [8.276, 2.609, 11.6], [0.422, 6.324, 9.932], [9.388, 3.107, 14.246], [6.474, 4.837, 19.324], [8.342, 0.811, 18.856], [4.722, 0.695, 20.964], [8.214, 1.956, 22.543], [9.863, 4.831, 19.279], [1.166, 6.127, 18.739], [1.307, 0.336, 15.522], [6.46, 3.108, 22.972], [2.947, 4.747, 19.266], [6.724, 9.022, 17.319], [9.96, 4.542, 21.44], [9.995, 10.144, 19.446], [4.721, 5.944, 20.958], [9.966, 0.666, 22.917], [1.21, 0.7, 20.959], [4.716, 7.204, 22.54], [8.131, 2.262, 17.373], [1.05, 9.734, 17.42], [9.969, 8.357, 22.97], [8.217, 8.672, 21.157], [4.718, 8.671, 21.151], [6.55, 10.023, 19.191], [2.856, 9.606, 15.619], [4.714, 1.956, 22.543], [4.773, 9.86, 17.336], [4.716, 6.197, 18.927], [7.899, 7.492, 16.617], [2.92, 3.334, 17.709], [6.372, 2.008, 19.152], [1.211, 1.957, 22.542], [1.15, 4.531, 17.421], [1.21, 3.424, 21.15], [1.213, 7.207, 22.537], [2.967, 9.974, 19.2], [1.587, 1.776, 17.06], [9.728, 3.53, 17.623], [6.47, 0.666, 22.914], [4.713, 3.418, 21.148], [2.963, 5.915, 22.902], [9.966, 9.794, 21.443], [8.209, 5.95, 20.96], [2.962, 4.537, 21.438], [8.211, 3.423, 21.152], [1.205, 5.948, 20.957], [10.337, 9.559, 15.133], [2.968, 7.268, 19.009], [6.383, 7.371, 18.706], [9.984, 8.26, 16.566], [1.395, 7.236, 16.938], [2.964, 8.354, 22.968], [10.11, 2.069, 18.926], [4.732, 0.844, 18.857], [8.134, 4.881, 17.24], [6.464, 5.915, 22.916], [9.88, 7.246, 18.529], [6.464, 8.356, 22.973], [2.881, 8.676, 17.46], [6.469, 9.79, 21.446], [8.222, 0.699, 20.961], [1.178, 0.71, 18.874], [8.139, 6.211, 18.777], [6.462, 4.541, 21.442], [8.518, 9.832, 17.454], [9.961, 3.108, 22.97], [2.964, 0.665, 22.91], [8.215, 7.204, 22.544], [2.962, 3.106, 22.968], [3.143, 4.946, 15.578], [9.861, 6.599, 15.201], [1.216, 8.674, 21.146], [9.96, 5.916, 22.912], [2.967, 9.79, 21.443], [4.494, 0.632, 15.361], [3.944, 3.776, 13.098], [0.151, 8.625, 11.948], [3.182, 1.616, 12.261], [2.988, 2.037, 19.182], [4.736, 4.714, 17.466], [1.019, 5.143, 15.021], [8.109, 4.127, 14.336], [6.465, 3.38, 17.783], [4.395, 7.124, 16.776], [7.246, 0.06, 12.926], [10.588, 3.544, 13.235], [5.845, 5.368, 15.263], [9.003, 7.43, 11.732], [7.926, 6.03, 15.128], [0.675, 4.914, 11.335], [10.202, 3.384, 15.659], [6.763, 10.243, 15.494], [4.616, 2.152, 17.144], [5.933, 3.847, 13.837]]}, "run_times": ["melt and quench of 2 cells with the learned potential PET-MAD, 64 runs (164 atoms): 2,066 to 5,312 s each on 4 vCPUs (AMD EPYC, Intel Xeon).", "r²SCAN relaxation, 128 runs (164 atoms): 88 to 698 s each on 16 vCPUs (AMD EPYC, Intel Xeon).", "HSE06 single point, 4 runs (164 atoms): 453 to 908 s each on 16 vCPUs (AMD EPYC, Intel Xeon)."]}